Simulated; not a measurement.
{"material": "amorphous SiO₂/largely crystalline HfO₂ with an oxide layer of 75% Sn and 25% Ga", "family": "dipole layers between amorphous silica and largely crystalline hafnia", "design": {"dopant": "Sn", "codopant": "Ga", "share": 25}, "added_cations_1e14_per_cm2": {"Ga": 1.81, "Sn": 5.44}, "method": "Learned potentials made this structure. NEP89 quenched the two films, and PET-MAD relaxed them, and then, with every mass set to 25 u, melted the middle of the stack at 5000 K, held it at 3200 K for 4.5 ps, cooled it to 1400 K in 9 ps and then to 100 K, and relaxed it. r²SCAN at 500 eV (PAW, Γ point, dipole correction) then relaxed it for up to 12 steps, towards 0.12 eV/Å. Atoms tagged 0 stayed where the potentials put them, and those tagged 2 moved as one body. The undoped stacks' and crystalline oxides' values were calculated beforehand in the DFT code, with the same PAW files. A threshold shift is the vacuum step of a blank, which is the same stack with a layer of HfO₂, less this stack's.", "check_against_measurements": "This method missed its check: for six elements, differences between mean shifts were 0.32 V off, where 0.25 was allowed and predicting no change gives 0.44. That supports a large change's direction, and not its size. The other quantities are unchecked. No measured shift was compared for Ga. No measured shift was compared for Sn.", "limits": "There is no silicon channel, gate metal or fixed charge, and the layer was put at the interface by hand. The potentials have no explicit long-range electrostatics. PET-MAD's energies favour large dipoles more than r²SCAN's do, so it probably exaggerates differences between layers. The slab's free faces can set its gap. The melt's height is fixed by an assumed volume for each oxide, which the added thickness mostly repeats.", "note": "This is one small glass. Its step scatters from glass to glass by 0.6 to 1.2 V, depending on the layer, so only the mean of many is a prediction. A state's shares are as the DFT code divides it among the atoms, and another division would give other shares.", "zero_of_the_shifts": "The blank only adds HfO₂ to HfO₂, which should shift nothing, yet its vacuum step lies 0.26 ± 0.05 V from that of the stack with no layer, for an unknown cause. So the zero of these shifts is unsure by about that much, and those from the blank were mostly more negative than the measured ones.", "threshold_shift_of_all_cells_V": {"mean": 0.114, "standard_error": 0.069, "cells": 120, "mean_from_the_stack_with_no_layer": 0.375}, "r2SCAN": {"vacuum_step_hafnia_less_silica_eV": -0.011, "slab_gap_eV": 2.904, "highest_filled_state_shares": {"O": 0.96, "Si": 0.0, "Hf": 0.03, "Ga": 0.0, "Sn": 0.01}, "lowest_empty_state_shares": {"O": 0.6, "Si": 0.04, "Hf": 0.03, "Ga": 0.02, "Sn": 0.32}, "threshold_shift_V": -1.811, "largest_force_left_eV_per_angstrom": 0.405, "dopants": {"Ga": {"effective_coordination_number": 4.81, "oxygen_bond_angstrom": 1.948, "share_of_its_oxygens_on_Si": 0.0, "share_of_its_oxygens_on_Hf": 0.8}, "Sn": {"effective_coordination_number": 4.87, "oxygen_bond_angstrom": 2.031, "share_of_its_oxygens_on_Si": 0.27, "share_of_its_oxygens_on_Hf": 0.5}}, "Si_O_Si_bridges": 44, "oxygens_on_one_Si": 7, "O_O_bonds": 0}, "structure_from_the_learned_potentials": {"cell_angstrom": [10.5, 10.5, 29.0], "elements": "O O Si O O O O O O Si Si Si Si O O Si O Si O O O Si Si O O Si O O Si O O O O Si O Si Si O O Si O O O O O O O O Si O O O Si O O O O Si Si Si Si O Si Si O O O O O Si O O Hf O O Hf O Hf Hf O O O Hf Hf O O Hf O Hf O Hf O O O Hf O Hf O O O O O Hf O O O O O O O O O O O O O O O O Hf O O Hf Hf O O O Hf O O Hf Hf O O O Hf O O Hf Hf O Hf Hf Hf Ga O Sn O O O Sn O O O Sn Ga O O Sn Sn O O Sn O O O O", "tags": "11001001010010001110111011101010100111100110100101100101011000010011101021212121212121112222221211111221222211121111211111121122221122221221212211111111111111111111111", "positions_angstrom": [[9.786, 2.217, 12.469], [4.232, 8.542, 9.76], [0.344, 5.976, 6.121], [9.718, 9.804, 5.31], [3.29, 4.143, 9.889], [4.152, 6.838, 7.808], [7.251, 0.693, 5.194], [9.081, 4.477, 11.195], [0.529, 8.757, 7.428], [6.706, 9.708, 11.267], [0.458, 9.596, 8.8], [3.5, 6.407, 6.381], [5.87, 5.648, 11.742], [6.832, 5.11, 6.671], [0.654, 3.058, 7.853], [5.507, 4.121, 6.54], [6.808, 10.205, 9.709], [9.502, 8.594, 11.094], [8.004, 5.628, 9.056], [6.113, 8.684, 7.814], [1.774, 2.072, 10.124], [4.839, 3.754, 9.613], [8.5, 5.854, 10.585], [4.323, 5.068, 5.924], [0.251, 8.984, 12.065], [1.759, 9.36, 11.574], [2.392, 3.23, 12.377], [5.189, 3.599, 8.047], [0.501, 2.067, 9.118], [5.562, 2.706, 5.668], [7.214, 6.44, 11.349], [8.28, 10.356, 7.397], [6.107, 0.453, 12.082], [6.818, 10.139, 8.08], [4.544, 0.043, 5.278], [2.562, 0.054, 14.1], [2.864, 2.93, 10.909], [5.653, 8.591, 11.781], [9.612, 9.263, 9.618], [5.759, 1.071, 5.831], [3.595, 9.379, 7.428], [4.479, 6.364, 11.339], [4.611, 2.339, 10.696], [9.48, 6.137, 7.051], [1.789, 1.362, 14.651], [8.721, 3.647, 7.401], [3.735, 7.748, 5.419], [1.646, 9.43, 9.945], [0.486, 8.895, 5.794], [9.6, 2.276, 9.894], [9.603, 7.002, 10.813], [1.92, 6.02, 6.599], [4.563, 8.34, 8.232], [7.349, 2.518, 11.373], [1.916, 9.595, 5.349], [5.886, 4.477, 10.568], [0.292, 7.362, 5.225], [4.285, 7.943, 11.246], [5.906, 2.024, 11.935], [8.717, 0.44, 5.926], [3.476, 9.358, 5.8], [0.119, 4.393, 5.642], [10.071, 3.192, 6.636], [8.941, 2.864, 11.266], [9.642, 1.796, 5.924], [0.574, 0.648, 8.424], [2.861, 8.221, 11.943], [2.332, 0.15, 12.423], [5.28, 2.545, 13.286], [8.234, 5.179, 7.538], [8.155, 9.19, 11.734], [5.866, 0.78, 7.427], [6.604, 5.92, 22.279], [8.269, 2.822, 18.138], [4.855, 7.034, 21.988], [8.105, 3.999, 19.789], [6.603, 4.547, 23.752], [6.487, 6.573, 18.093], [1.356, 3.256, 23.38], [6.536, 5.639, 20.169], [3.106, 4.547, 23.75], [7.983, 7.825, 18.867], [8.355, 8.507, 23.375], [8.377, 3.888, 16.491], [1.358, 9.762, 21.793], [7.275, 2.463, 15.462], [10.139, 1.781, 18.185], [1.364, 0.556, 18.099], [3.104, 5.92, 22.277], [3.104, 9.797, 23.751], [10.105, 0.674, 22.275], [10.105, 4.55, 23.752], [3.105, 2.106, 23.806], [6.605, 7.356, 23.804], [1.34, 9.722, 19.689], [1.356, 4.511, 21.796], [3.06, 1.719, 18.093], [10.239, 5.696, 20.132], [10.028, 8.03, 16.942], [3.176, 3.135, 19.518], [6.348, 3.079, 19.828], [8.353, 4.512, 21.797], [8.355, 3.256, 23.379], [6.843, 5.28, 16.169], [10.105, 2.108, 23.804], [3.104, 7.356, 23.802], [4.855, 1.785, 21.989], [10.105, 7.359, 23.803], [8.746, 0.184, 17.842], [0.263, 4.072, 14.661], [8.274, 7.132, 14.198], [8.353, 9.761, 21.791], [3.381, 7.994, 16.842], [10.062, 0.483, 20.113], [8.14, 5.34, 18.298], [3.127, 0.5, 20.108], [8.354, 7.036, 21.988], [5.227, 7.937, 18.922], [10.325, 8.455, 19.574], [4.834, 4.336, 19.756], [2.839, 8.44, 19.537], [9.662, 2.096, 16.238], [9.77, 6.797, 18.403], [6.604, 0.671, 22.279], [4.694, 7.8, 14.519], [4.694, 5.54, 18.134], [10.104, 9.8, 23.745], [1.356, 8.506, 23.376], [4.854, 9.758, 21.794], [1.356, 1.788, 21.988], [8.464, 9.662, 19.543], [1.368, 4.439, 19.589], [4.856, 4.509, 21.794], [6.606, 2.106, 23.805], [6.606, 9.797, 23.75], [4.855, 8.504, 23.378], [3.093, 5.669, 20.194], [8.355, 1.787, 21.988], [3.104, 0.671, 22.28], [5.404, 1.851, 15.209], [1.354, 7.036, 21.987], [4.728, 9.666, 19.654], [10.104, 5.922, 22.28], [4.856, 3.255, 23.377], [3.312, 6.914, 18.526], [0.786, 6.83, 14.814], [2.722, 7.332, 15.036], [1.945, 9.154, 14.564], [4.354, 10.488, 17.812], [10.204, 3.179, 19.705], [6.447, 6.647, 14.757], [6.606, 10.429, 20.04], [4.078, 0.142, 14.734], [6.408, 7.859, 16.469], [1.27, 4.848, 16.218], [8.335, 0.646, 15.99], [1.609, 5.95, 18.097], [1.42, 3.212, 17.653], [4.939, 9.246, 16.212], [0.846, 2.649, 13.558], [9.957, 5.164, 16.888], [2.983, 5.382, 15.42], [9.764, 8.164, 15.03], [5.919, 5.338, 13.301], [6.388, 0.147, 15.826], [9.189, 10.025, 14.815], [4.185, 2.45, 16.625]]}, "structure_after_r2SCAN": {"cell_angstrom": [10.5, 10.5, 29.0], "elements": "O O Si O O O O O O Si Si Si Si O O Si O Si O O O Si Si O O Si O O Si O O O O Si O Si Si O O Si O O O O O O O O Si O O O Si O O O O Si Si Si Si O Si Si O O O O O Si O O Hf O O Hf O Hf Hf O O O Hf Hf O O Hf O Hf O Hf O O O Hf O Hf O O O O O Hf O O O O O O O O O O O O O O O O Hf O O Hf Hf O O O Hf O O Hf Hf O O O Hf O O Hf Hf O Hf Hf Hf Ga O Sn O O O Sn O O O Sn Ga O O Sn Sn O O Sn O O O O", "tags": "11001001010010001110111011101010100111100110100101100101011000010011101021212121212121112222221211111221222211121111211111121122221122221221212211111111111111111111111", "positions_angstrom": [[9.573, 2.244, 12.542], [4.207, 8.53, 9.751], [0.344, 5.976, 6.121], [9.718, 9.804, 5.31], [3.256, 4.223, 9.966], [4.152, 6.838, 7.808], [7.251, 0.693, 5.194], [9.006, 4.541, 11.256], [0.529, 8.757, 7.428], [6.735, 9.811, 11.25], [0.458, 9.596, 8.8], [3.5, 6.407, 6.381], [5.901, 5.704, 11.678], [6.832, 5.11, 6.671], [0.654, 3.058, 7.853], [5.507, 4.121, 6.54], [6.822, 10.271, 9.689], [9.51, 8.634, 11.111], [8.053, 5.63, 9.047], [6.113, 8.684, 7.814], [1.89, 2.058, 10.018], [4.778, 3.775, 9.607], [8.505, 5.912, 10.577], [4.323, 5.068, 5.924], [0.287, 9.041, 12.067], [1.797, 9.424, 11.542], [2.108, 3.236, 12.376], [5.189, 3.599, 8.047], [0.561, 2.072, 9.12], [5.562, 2.706, 5.668], [7.165, 6.581, 11.172], [8.28, 10.356, 7.397], [6.148, 0.561, 12.069], [6.818, 10.139, 8.08], [4.544, 0.043, 5.278], [2.73, 0.272, 13.914], [2.744, 3.016, 10.971], [5.679, 8.695, 11.708], [9.619, 9.278, 9.624], [5.759, 1.071, 5.831], [3.595, 9.379, 7.428], [4.48, 6.425, 11.427], [4.615, 2.35, 10.583], [9.48, 6.137, 7.051], [1.962, 1.523, 14.552], [8.721, 3.647, 7.401], [3.735, 7.748, 5.419], [1.653, 9.394, 9.919], [0.486, 8.895, 5.794], [9.714, 2.363, 9.937], [9.622, 7.044, 10.832], [1.92, 6.02, 6.599], [4.563, 8.34, 8.232], [7.34, 2.525, 11.047], [1.916, 9.595, 5.349], [5.844, 4.548, 10.511], [0.292, 7.362, 5.225], [4.315, 7.998, 11.256], [5.924, 2.112, 11.733], [8.717, 0.44, 5.926], [3.476, 9.358, 5.8], [0.119, 4.393, 5.642], [10.071, 3.192, 6.636], [8.922, 2.917, 11.246], [9.642, 1.796, 5.924], [0.574, 0.648, 8.424], [2.884, 8.276, 11.954], [2.419, 0.269, 12.248], [5.357, 2.818, 13.026], [8.234, 5.179, 7.538], [8.177, 9.284, 11.718], [5.866, 0.78, 7.427], [6.843, 6.276, 21.841], [8.692, 3.266, 17.568], [5.094, 7.39, 21.55], [8.421, 4.352, 19.326], [6.841, 4.903, 23.313], [6.756, 6.914, 17.718], [1.595, 3.613, 22.941], [6.747, 6.006, 19.737], [3.344, 4.904, 23.312], [8.229, 8.246, 18.399], [8.594, 8.863, 22.937], [8.707, 4.309, 15.908], [1.596, 10.118, 21.354], [7.497, 2.904, 15.041], [10.4, 2.102, 17.796], [1.601, 0.871, 17.66], [3.342, 6.276, 21.839], [3.343, 10.153, 23.313], [10.344, 1.03, 21.837], [10.344, 4.906, 23.314], [3.344, 2.463, 23.368], [6.844, 7.713, 23.366], [1.59, 10.059, 19.263], [1.595, 4.867, 21.357], [3.278, 2.058, 17.683], [10.507, 6.052, 19.697], [10.402, 8.435, 16.552], [3.407, 3.505, 19.075], [6.664, 3.439, 19.299], [8.592, 4.868, 21.358], [8.594, 3.612, 22.941], [7.188, 5.68, 15.845], [10.344, 2.465, 23.365], [3.343, 7.712, 23.364], [5.094, 2.141, 21.551], [10.344, 7.716, 23.365], [8.963, 0.556, 17.435], [0.156, 4.382, 14.454], [8.618, 7.391, 13.864], [8.592, 10.117, 21.353], [3.672, 8.265, 16.439], [10.304, 0.876, 19.645], [8.428, 5.766, 17.961], [3.362, 0.865, 19.658], [8.593, 7.392, 21.55], [5.488, 8.311, 18.503], [10.544, 8.832, 19.218], [5.109, 4.656, 19.321], [3.083, 8.794, 19.095], [9.95, 2.197, 15.635], [10.02, 7.2, 18.019], [6.843, 1.027, 21.84], [4.962, 8.052, 14.132], [4.964, 5.882, 17.709], [10.343, 10.156, 23.307], [1.595, 8.863, 22.937], [5.093, 10.114, 21.356], [1.595, 2.144, 21.55], [8.693, 10.032, 19.147], [1.622, 4.798, 19.165], [5.095, 4.865, 21.355], [6.844, 2.463, 23.367], [6.844, 10.154, 23.312], [5.094, 8.86, 22.939], [3.351, 6.026, 19.759], [8.593, 2.144, 21.549], [3.343, 1.027, 21.841], [5.674, 2.199, 14.92], [1.593, 7.393, 21.548], [4.978, 10.026, 19.238], [10.343, 6.278, 21.841], [5.095, 3.612, 22.939], [3.583, 7.238, 18.137], [1.091, 7.028, 14.437], [3.04, 7.552, 14.655], [2.13, 9.355, 14.366], [4.603, 10.825, 17.386], [10.465, 3.511, 19.307], [6.76, 6.991, 14.408], [6.841, 10.812, 19.615], [4.278, 0.399, 14.439], [6.678, 8.225, 16.066], [1.464, 5.245, 15.8], [8.568, 0.813, 15.588], [1.901, 6.28, 17.675], [1.59, 3.518, 17.203], [5.184, 9.562, 15.839], [0.509, 2.577, 13.827], [10.204, 5.629, 16.545], [3.229, 5.595, 15.021], [10.15, 8.454, 14.638], [6.171, 5.46, 13.226], [6.671, 0.468, 15.428], [9.479, 10.277, 14.381], [4.461, 2.825, 16.302]]}, "run_times": ["melt and quench of 2 cells with the learned potential PET-MAD, 64 runs (167 atoms): 2,105 to 6,058 s each on 4 vCPUs (AMD EPYC, Intel Xeon).", "r²SCAN relaxation, 128 runs (167 atoms): 113 to 1,350 s each on 16 vCPUs (AMD EPYC, Intel Xeon).", "HSE06 single point, 4 runs (167 atoms): 551 to 1,048 s each on 16 vCPUs (Intel Xeon)."]}